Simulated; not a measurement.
{"formula": "Ca5YS6", "space_group": "C2/m", "property": "relaxed structure and formation energy", "method": {"name": "r²SCAN", "program": "dft", "known_error": "On compounds other than oxides and halides in our tests, it missed measured formation enthalpies by 0.06 eV per atom and volumes by 1.6% on average. Its competing phases and elements may have used any of our builds. Put on one zero, their energies agreed within 0.13 meV per atom in nine of ten, but about one magnetic run in fifty ended in another state."}, "notes": ["A learned potential took the relaxation's first steps, and DFT finished it. No distortion of lower symmetry was looked for, except any that an order of spins or orbitals brings, so the crystal may be unstable against one.", "The hull is built from a list of measured and predicted phases of these elements, in the same method. Most of those were relaxed by a learned potential and then loosely by DFT, which in a few left the potential's cell as it was.", "In our tests the cohesive energies of 22 transition metals missed by 0.4 eV per atom on average, and a compound carries its elements' errors in proportion.", "The states at the Fermi level are averaged over about 0.1 eV.", "A label such as Ca1 counts that element's sites, in the structure's order.", "The formation energy is relative to fcc Ca, hcp Y (ferromagnetic in r²SCAN, unlike the real metal; the moments lower that metal by about 40 meV per Y atom) and orthorhombic S₈.", "Our list of phases has no other structure of this formula, so none was compared."], "values": {"formation_energy_eV_per_atom": -2.416, "energy_above_hull_meV_per_atom": 13, "cohesive_energy_eV_per_atom": 5.1, "band_gap_eV": 0.0, "states_at_fermi_level_per_eV_per_atom": 0.2, "unenhanced_sommerfeld_coefficient_mJ_per_K2_per_mol_of_atoms": 0.47, "density_g_per_cm3": 2.95, "volume_Å3_per_atom": 22.57, "magnetic_order": "none", "dimensions_of_bonding": 3, "is_polar": false, "nearest_neighbours_Å": {"Y–S": 2.78, "Ca–S": 2.82}, "neighbours": {"Ca1": "6 S (4 at 2.82 and 2 at 2.87 Å) [CaS₆ octahedron]", "Ca2": "6 S (2 at 2.82, 2 at 2.83 and 2 at 2.86 Å) [CaS₆ octahedron]", "Ca3": "6 S at 2.83 Å [CaS₆ octahedron]", "Y": "6 S at 2.78 Å [YS₆ octahedron]", "S1": "1 Y at 2.78 Å and 5 Ca (4 at 2.83 and 1 at 2.87 Å)", "S2": "1 Y at 2.78 Å and 5 Ca (2 at 2.82, 2 at 2.83 and 1 at 2.86 Å)"}, "shortest_distances_of_other_pairs_Å": {"Ca–Ca": 3.98, "Ca–Y": 4.0}, "lowest_mixture_of_other_formulas": [{"formula": "CaS", "space_group": "Fm-3m", "share_of_atoms": 0.75, "formation_energy_eV_per_atom": -2.461, "structure_is_from": "the Materials Project"}, {"formula": "CaY2S3", "space_group": "P-3m1", "share_of_atoms": 0.25, "formation_energy_eV_per_atom": -2.333, "structure_is_by_analogy": true}], "energy_above_that_mixture_meV_per_atom": 13}, "structure": {"cell": {"a": 6.924, "b": 11.99, "c": 6.921, "beta": 109.47}, "sites": [["Ca", "2a", 0, 0, 0], ["Ca", "4g", 0, 0.3319, 0], ["Ca", "4h", 0, 0.1665, 0.5], ["Y", "2d", 0, 0.5, 0.5], ["S", "4i", 0.2548, 0, 0.747], ["S", "8j", 0.2461, 0.3361, 0.7467]], "relaxed_in": "r²SCAN", "before_relaxation": {"source": "a calculated one from the Alexandria database", "space_group": "C2/m", "cell": {"a": 6.946, "b": 12.028, "c": 6.947, "beta": 109.47}, "sites": [["Ca", "2a", 0, 0, 0], ["Ca", "4g", 0, 0.3321, 0], ["Ca", "4h", 0, 0.1665, 0.5], ["Y", "2d", 0, 0.5, 0.5], ["S", "4i", 0.2548, 0, 0.7467], ["S", "8j", 0.246, 0.3362, 0.7467]]}}, "notes_on_the_results": {"notes": ["Through their 6 S, Ca1 and Ca2 each share edges with 10 Ca and 2 Y, and corners with 4 Ca (Ca–S–Ca 178°) and 2 Y. Through its 6 S, Ca3 shares edges with 9 Ca and 3 Y, and corners with 6 Ca (Ca–S–Ca 178°). Through its 6 S, Y shares edges with 12 Ca, and corners with 6 Ca.", "The relaxed crystal is itself among the listed phases, one from Alexandria.", "No lower state came from starting with parallel spins.", "Its Fermi level lies about 0.7 eV above a gap of about 2.5 eV, with 1 electron between them for every 12 atoms."]}, "run_times": {"relaxation_and_ground_state": ["The learned potential PET-MAD, first guess at the structure, which DFT may not use (12 atoms): 11 s on 4 vCPUs (AMD EPYC).", "r²SCAN single point, 2 runs (12 atoms): 12 s (5×5×5 k-mesh, light settings) and 15 s (32 k-points, spin-polarised) on 4 vCPUs (AMD EPYC).", "r²SCAN single point, 3 runs (12 atoms): from 5 s (5×5×5 k-mesh, spin-polarised, light settings) to 10 s (7×7×7 k-mesh) on 16 vCPUs (AMD EPYC), summing to 22 s.", "r²SCAN relaxation (12 atoms, 135 k-points, 4 steps): 12 s on 16 vCPUs (AMD EPYC).", "r²SCAN single point with band energies (12 atoms, 192 k-points, bands at 272 k-points): 9 s on 16 vCPUs (AMD EPYC).", "Together these used 14 vCPU-minutes."]}}